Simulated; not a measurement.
{"formula": "RbGeIBr2", "space_group": "P2_1/m", "property": "refractive index and optical absorption", "method": {"name": "r²SCAN+rVV10 by independent particles, moved to HSE06's gap, without excitons, local fields, phonons or spin–orbit coupling", "program": "dft", "known_error": "In our tests on 54 crystals with direct gaps over 1.2 eV, it missed the refractive index measured below the gap by 3% on average, while Abbe numbers were about a quarter too high, and absorption near the edge was often only half the measured."}, "notes": ["If p, d or f levels of I form a band edge, spin–orbit coupling mixes them, which can brighten a weak or forbidden transition, though not one that parity forbids, and can shrink the spread between polarisations.", "The onsets share the error of HSE06's gap. In our tests on 31 oxides and halides of Zn, Cd, Ga, In, Ge, Sn or Sb, HSE06's gap was nearly always narrower than the measured one, by 0.55 eV on average.", "If this is a halide perovskite, its gap with the coupling is far too narrow: in our tests by 0.5 eV with germanium, and in static cubic cells by 1.1 to 2.1 with tin and 1.5 with lead.", "Coordinates of k are in the reciprocal axes of the conventional cell.", "The remaining notes are on the crystal's structure and ground state.", "The gap of a halide in r²SCAN+rVV10 is typically 25 to 35% too narrow, by our tests.", "With spin–orbit coupling a gap in r²SCAN+rVV10 is usually too narrow, so it needn't be nearer the real one than the gap without."], "caution": "Some of these results are doubtful; see the notes after them.", "structure": {"cell": {"a": 6.312, "b": 7.364, "c": 7.956, "beta": 104.78}, "sites": [["Rb", "2e", 0.1943, 0.25, 0.3036], ["Ge", "2e", 0.417, 0.25, 0.8885], ["I", "2e", 0.8354, 0.25, 0.8572], ["Br", "4f", 0.3005, -0.0045, 0.6802]], "relaxed_in": "r²SCAN+rVV10", "starting_structure": "a calculated one, made by putting other elements into a structure from the Materials Project or the Crystallography Open Database and relaxing it with the learned potential PET-OMat"}, "values": {"refractive_index_at_long_wavelengths": 2.03, "electronic_permittivity": 4.12, "refractive_index_at_589_nm": 2.13, "refractive_index_at_589_nm_by_polarisation": {"nearly perpendicular to the ab plane": 1.98, "along b": 2.07, "at 4° from a": 2.33}, "birefringence_at_long_wavelengths": 0.259, "birefringence_at_589_nm": 0.358, "abbe_number": 13, "onset_of_direct_absorption_at_1_per_μm_eV": 3.46, "onset_above_band_gap_eV": 0.11, "onset_of_direct_absorption_at_10_per_μm_eV": 3.65, "direct_absorption_at_589_nm_per_μm": 0, "efficiency_of_an_ideal_solar_cell_0.5_μm_thick_by_direct_absorption_percent": 1.3}, "ground_state": {"method": "r²SCAN+rVV10", "program": "dft", "energy_above_hull_meV_per_atom": 8, "magnetic_order": "none"}, "notes_on_the_results": {"notes": ["Every transition is moved up by 0.47 eV, which makes the least direct gap 3.44 eV, as in HSE06. The band gap in HSE06 is 3.35 eV, and without phonons nothing is absorbed between the two.", "The transition across r²SCAN+rVV10's least direct gap, at a point near k = (0.5, 0, −0.17), is weak: its Kane energy 2|p|²/m is 0.49 eV, as a mean over polarisations. The first transition at that point whose mean Kane energy is 1 eV or more lies 0.19 eV higher.", "Some polarisation reaches 1 per μm at 3.44 eV, and at 3.98 eV all of them do, a spread of 0.54 eV. The first polarisation lies nearly perpendicular to the bc plane and the last nearly perpendicular to the ab plane, 77° apart.", "Up to 10 eV, the mean ε₂, smoothed by 0.1 eV, has peaks of 4.3 at 3.8 eV, 4.4 at 5.6 eV, 3.8 at 6.8 eV and 4.8 at 8.6 eV.", "Spin–orbit coupling, which is left out, narrows the least direct gap by 0.11 eV, and may move the onsets by as much."]}, "run_times": {"this_property": ["HSE06 single point with band energies (10 atoms, 24 k-points, bands at 6 k-points): 20 s on 16 vCPUs (Intel Xeon).", "r²SCAN+rVV10 single point with independent-particle optics (10 atoms, 48 k-points, 24-point k-mesh for the optics, 115 bands, k·p interpolation between the k-points): 1.7 min on 4 vCPUs (Intel Xeon).", "r²SCAN+rVV10 single point with independent-particle optics (10 atoms, 48 k-points, 1 k-point for the optics, 25 empty bands): 56 s on 4 vCPUs (Intel Xeon).", "Together these used 16 vCPU-minutes."]}}